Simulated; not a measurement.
{"formula": "AgTe2", "space_group": "P6_3/mmc", "property": "Bader charges", "method": {"name": "r²SCAN+rVV10, with Bader's analysis of the density", "program": "our DFT code", "known_error": "In our tests on over 100 crystals, our DFT code's and VASP's mean charges of an element differed by 0.01 e in the median, and by about 0.3 e at most, in perchlorates, where our DFT code's match a calculation with all the electrons."}, "notes": ["A Bader charge is not an oxidation state: in a salt it's usually smaller, and in an alloy it also counts how the atoms share the space.", "Our own script averages the atoms' charges, and gives any maximum of the density on a bond between two like atoms of a non-metal or metalloid to those atoms.", "Electrons between the atoms, as in an electride, count as an atom's unless the density has a maximum there.", "The values leave out spin–orbit coupling."], "values": {"mean_charges_e": {"Ag": 0.17, "Te": -0.08}, "mean_basin_volumes_Å3": {"Ag": 20.2, "Te": 35.8}}, "structure": {"cell": {"a": 4.343, "c": 11.246}, "sites": [["Ag", "2a", 0, 0, 0], ["Te", "4f", "1/3", "2/3", 0.1291]], "relaxed_in": "r²SCAN+rVV10", "starting_structure": "a calculated one from the Alexandria database"}, "ground_state": {"method": "r²SCAN+rVV10", "program": "our DFT code", "energy_above_hull_meV_per_atom": 54, "magnetic_order": "none"}, "notes_on_the_results": {"notes": ["The remaining notes are on the crystal's structure and ground state.", "Another structure of this formula, one built by analogy with a form of CuTe₂, in space group Pa-3, lies 45 meV per atom below the crystal."]}, "run_times": {"this_property": ["Our DFT code, r²SCAN+rVV10 single point with Bader charges (6 atoms, 720 k-points): 27 s on 4 vCPUs (Intel Xeon)."]}}